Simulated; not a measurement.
{"formula": "K4La3NpTe8", "space_group": "R-3m", "property": "refractive index and optical absorption", "method": {"name": "r²SCAN+rVV10 by independent particles, moved to HSE06's gap, without excitons, local fields, phonons or spin–orbit coupling", "program": "dft", "known_error": "We have no test on magnets, and in our tests on 54 other crystals with direct gaps over 1.2 eV, it missed the refractive index measured below the gap by 3% on average."}, "notes": ["Spin–orbit coupling, which is left out, splits a partly filled f shell, and may change the gap and this spectrum markedly.", "The onsets share the error of HSE06's gap. We have no test on such magnets, and in our tests on four magnetic dioxides of actinides HSE06 missed the measured gap by 0.3 eV on average.", "The remaining notes are on the crystal's structure and ground state.", "A partly filled 5f shell has several states in r²SCAN, and a calculation can end in one that is up to 0.1 eV per atom above the lowest, with another gap and another ranking of the magnetic orders.", "The ground state's moments on neptunium are the spins alone, without the orbital moments that spin–orbit coupling brings. The real moments on neptunium, and their order, may be quite different, or they may vanish.", "With moments on an open 5f shell, the gap in r²SCAN+rVV10 was typically one to two thirds of HSE06's in our tests, both without spin–orbit coupling, which may narrow them.", "With spin–orbit coupling a gap in r²SCAN+rVV10 is usually too narrow, so it needn't be nearer the real one than the gap without.", "r²SCAN+rVV10 can choose the wrong magnetic order, or give one to a crystal that really has none."], "caution": "Some of these results are doubtful; see the notes after them.", "values": {"refractive_index_at_long_wavelengths": 2.45, "electronic_permittivity": 6.0, "refractive_index_at_589_nm": 2.8, "refractive_index_at_589_nm_by_polarisation": {"across c": 2.94, "along c": 2.5}, "birefringence_at_long_wavelengths": 0.205, "birefringence_at_589_nm": 0.439, "abbe_number": null, "onset_of_direct_absorption_at_1_per_μm_eV": 1.93, "onset_above_band_gap_eV": 0.18, "onset_of_direct_absorption_at_10_per_μm_eV": 2.73, "direct_absorption_at_589_nm_per_μm": 1.9, "efficiency_of_an_ideal_solar_cell_0.5_μm_thick_by_direct_absorption_percent": 22.5}, "structure": {"cell": {"a": 9.329, "c": 24.194}, "sites": [["K", "3a", 0, 0, 0], ["K", "9e", 0.5, 0, 0], ["La", "9d", 0.5, 0, 0.5], ["Np", "3b", 0, 0, 0.5], ["Te", "6c", 0, 0, 0.2406], ["Te", "18h", 0.1645, 0.8355, 0.5729]], "relaxed_in": "r²SCAN+rVV10", "starting_structure": "a calculated one from the Alexandria database"}, "ground_state": {"method": "r²SCAN+rVV10", "program": "dft", "energy_above_hull_meV_per_atom": 0, "magnetic_order": "ferromagnetic", "kind_of_order_is_decided_in_this_method": false}, "notes_on_the_results": {"notes": ["Every transition is moved up by 0.54 eV, which makes the least direct gap 1.75 eV, as in HSE06. That is also its band gap. The calculated cell is nearly 4 copies of a smaller one, whose bands it folds together, so the least direct gap here may be an indirect gap of that smaller cell.", "The transition across r²SCAN+rVV10's least direct gap, at Γ in this cell's folded zone, is weak: its Kane energy 2|p|²/m is 0.38 eV, as a mean over polarisations (0.57 across c and 0.00 along c). That is summed over the 2 transitions within about 0.03 eV of the lowest. The first transition at that point whose mean Kane energy is 1 eV or more lies 0.92 eV higher.", "Some polarisation reaches 1 per μm at 1.86 eV, and at 2.57 eV all of them do, a spread of 0.71 eV. By axis, it is first reached at 1.86 eV across c and 2.57 eV along c.", "Up to 9 eV, the mean ε₂, smoothed by 0.1 eV, has peaks of 7.0 at 3.5 eV and 8.6 at 5.9 eV.", "Light of 589 nm lies above the direct gap, so the index there is the real part of a complex one, which we haven't tested and which can change fast with the wavelength. The mean index rises by 0.0832 from 656 to 486 nm, for an Abbe number of 21.6, which doesn't count, since the crystal absorbs at or near those wavelengths.", "Sunlight (AM1.5G) offers 21.0 mA/cm² above the band gap of 1.75 eV, of which a film 500 nm thick on a mirror, with no reflection at its front, absorbs 16.9. With only the radiative loss of a perfect absorber with that gap, a film's efficiency would be 22.5%.", "In a magnet one shift for all transitions is crude, and those within an ion's own shell, which colour many such crystals, are missing. With Np, spin–orbit coupling could lower the edge by anything from almost nothing to about 1.2 eV, and no value from this spectrum is corrected for that. If p, d or f levels of Np and Te form a band edge, spin–orbit coupling mixes them, which can brighten a weak or forbidden transition, though not one that parity forbids, and can shrink the spread between polarisations. r²SCAN+rVV10 misplaces the f levels of La and Np, so the transitions from or to them are unreliable.", "The remaining notes are on the crystal's structure and ground state.", "The magnetic order is undecided, since the states that were compared may fill their orbitals differently."]}, "run_times": {"this_property": ["HSE06 single point with band energies (16 atoms, 16 k-points, bands at 2 k-points, spin-polarised): 5.6 min on 16 vCPUs (Intel Xeon).", "HSE06 single point with band energies (16 atoms, 16 k-points, bands at 2 k-points, spin-polarised): 6.6 min on 32 vCPUs (Intel Xeon).", "PBEsol+U single point, 2 runs (16 atoms, 9 k-points, spin-polarised): 26 s to 1.7 min each on 4 vCPUs.", "PBEsol+U search for the lowest filling of the orbitals (16 atoms, 9 k-points, spin-polarised, light settings): 76 s on 4 vCPUs (Intel Xeon).", "r²SCAN+rVV10 single point with independent-particle optics, 2 runs (16 atoms, 4×4×4 k-mesh, spin-polarised): 2.2 min (1 k-point for the optics, 76 empty bands) and 40 min (150 empty bands, k·p interpolation between the k-points) on 16 vCPUs (Intel Xeon).", "Together these used 16 vCPU-hours."]}}